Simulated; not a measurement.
{"title": "First ligand exchange, on β-Si₃N₄(0001) with 6.0 NH₂ and 6.0 NH per nm²: SiMe₃(NMe₂) binds at N–H and loses NMe₂ as HNMe₂", "sort": "first ligand exchange", "process": "Steps of this sort occur in an inhibitor's adsorption for area-selective deposition. These molecules and this surface are one of many combinations that were calculated for comparison, and need not be a working process.", "equation": "N–H* + SiMe₃(NMe₂) → N–SiMe₃* + HNMe₂", "notation": "A star marks what is bound to the surface. Me is methyl and NMe₂ is dimethylamido.", "surface": "β-Si₃N₄(0001) with 6.0 NH₂ and 6.0 NH per nm²", "molecules": ["SiMe₃(NMe₂), (dimethylamino)trimethylsilane (DMATMS)", "HNMe₂, dimethylamine"], "series": [{"series": "on several surfaces: SiMe₃(NMe₂) binds at X–H and loses NMe₂ as HNMe₂", "what_changes": "the surface", "here": "β-Si₃N₄(0001) with 6.0 NH₂ and 6.0 NH per nm²"}, {"series": "on β-Si₃N₄(0001) with 6.0 NH₂ and 6.0 NH per nm²: SiMe₃L binds at N–H and loses L as HL", "what_changes": "the ligand L", "here": "NMe₂"}, {"series": "on β-Si₃N₄(0001) with 6.0 NH₂ and 6.0 NH per nm²: a precursor of Si binds at N–H and loses NMe₂ as HNMe₂", "what_changes": "the rest of the precursor", "here": "SiMe₃(NMe₂)"}, {"series": "on β-Si₃N₄(0001) with 6.0 NH₂ and 6.0 NH per nm²: SiMe₃(NMe₂) binds at N–H and loses L as HL", "what_changes": "which ligand L reacts", "here": "NMe₂"}], "method": {"slab": "The slab was cut from the bulk crystal, with five atomic planes. Its lowest layers are held at the bulk's places, and their cut bonds are capped with H. Its top was annealed with the learned potential PET-MAD-S 1.6, and r²SCAN+rVV10 then chose among several forms. The cell has r²SCAN+rVV10's own lattice constants. The crystal's own narrow channels run straight through the slab, to its held back. For this record DFT relaxed all but the 60 held atoms of the slab's 159 (Si₄₅N₆₉H₄₅), in a periodic cell of 13.16 by 13.16 Å at 120° (1.50 nm²) that is 27.5 Å high.", "dft": "Plane-wave PAW DFT in our DFT code, with a cutoff of 510 eV (around which the plane waves fade out), the Γ point alone, Gaussian smearing of 0.01 eV and a dipole correction. Each gas is one molecule in a box, at the same cutoff. Structures were converged on r²SCAN+rVV10's own forces, to 0.03 eV/Å unless a doubt says otherwise, by our optimiser, in which a learned potential only chooses the next point. Each energy is then a single point with a search for lower electronic states, magnetic ones included. The values in HSE06-D3(BJ), rev-vdW-DF2, RPBE and ωB97M-V are such single points on r²SCAN+rVV10's structures, and not those methods' own minima or saddles. RPBE has no dispersion term, so can put a state that dispersion binds, as it does a large adsorbed molecule, far too high.", "search": "Paths were searched with the potential PET-MAD (PET-MAD-S 1.6, learned from r²SCAN without spin), with D3(BJ) added. From 4 choices of reacting atoms it relaxed 213 poses with the bonds half made, tried to climb from 32 of them to saddles, and drove the bonds from 20 other starts, and found 24 paths, repeats included. The choices were of these sorts: at an NH₂ bonded to one Si, with that group's own hydrogen; at an NH bonded to two Si, with that group's own hydrogen; at an NH₂ bonded to one Si, whose proton is passed on by an NH bonded to two Si; at an NH bonded to two Si, whose proton is passed on by an NH₂ bonded to one Si. A second learned potential made 156 further searches for saddles and relaxed 200 poses of the adsorbed gas. 5 of the lowest paths were then tried in DFT. The record gives one that runs downhill from the gas if there is one, and otherwise the lowest, preferring those without side reactions. Each saddle has a negative curvature in DFT, and was followed down on both sides. A lower path, or another reaction altogether, may exist. Any barrier between the gas and the path's start wasn't searched for in DFT.", "clusters": "A value “on a cluster” is the slab's in ωB97M-V, plus the named method's less ωB97M-V's on C5H20N2Si2, which is cut from each structure around the reacting atoms, with H on its 3 cut bonds. A gas is its own cluster. Those runs are our DFT code's, all-electron and scalar-relativistic, with the functionals in x2c-TZVPPall with added diffuse functions, and with no counterpoise correction. CCSD(T) is on restricted Hartree–Fock orbitals, with a frozen core and frozen natural orbitals, in x2c-TZVPPall, and MP2 adds the step to x2c-QZVPPall with diffuse functions, without extrapolating. Whatever the cluster leaves out, such as most of a molecule's binding by dispersion, stays the hybrid's. As a test of the cut, the change from r²SCAN+rVV10 to ωB97M-V in the barrier differs by 0.02 eV between cluster and slab, or 1% of that value.", "zero_point_terms": "They are harmonic, from the vibrations of 11 atoms at and around the reacting bonds, with all the others held. Each is for r²SCAN+rVV10's own states, and needn't suit a method whose value is between others. None is given for a value whose free molecule isn't wholly among those atoms.", "warnings": "The optimiser's points go through the program's interface for dynamics, which can warn of a trajectory's energy whenever the search jumps to an unrelated structure. A real change of electronic state at a given structure shows against its single point, and is then listed as a doubt."}, "known_errors": ["This sort of step missed our check against measurements. Against 4 measured apparent activation energies, of silanes with silica's OH and of water with Al–CH₃, with zero-point terms added, r²SCAN+rVV10 was off by 0.27 eV on average (31% of their mean size), and too low in 2. On the same structures the error was 0.26 eV (30%) in HSE06-D3(BJ), 0.28 eV (33%) in rev-vdW-DF2, 0.48 eV (56%) in RPBE. Of 5 differences over 0.3 eV between those cases, r²SCAN+rVV10 had the right sign in 3, and was off by 0.45 eV (55%) on average. One reference was measured in supercritical CO₂, and one is our slope through two measured rates. No barrier of a metal precursor, or on a nitride, was checked. As a rough test of energies, one molecule's ligand exchanges in r²SCAN+rVV10 released this share of a whole cycle's measured heat, which includes the film's condensation: 72% for Al₂O₃.", "In 97 random steps of this kind, searched with one potential, a second search with twice the tries found a path more than 0.1 eV lower, or one with no barrier, in 16, where barriers averaged 0.9 eV. Three slower ones hadn't ended, and neither search can find a mechanism that wasn't among its routes.", "On our structures, mostly of non-metals, VASP's single points repeated 133 of r²SCAN+rVV10's barriers to 0.008 eV on average (1% of their mean size), and 159 reaction energies to 0.012 eV (1%). A finer k-mesh moved such values by under 0.01 eV on average (under 1%), and by 0.17 eV at most.", "Energies are electronic ones, extrapolated to no smearing, with no zero-point, thermal or entropy terms and no spin–orbit coupling. They hold for this slab and coverage, and the slab's size wasn't varied for this case."], "reacting_bonds": {"site_and_mechanism": "at an NH₂ bonded to one Si, with that group's own hydrogen", "bonds_to_form": ["H137–N174", "Si160–N134"], "bonds_to_break": ["N134–H137"], "bonds_free_to_break_or_stay": ["Si160–N174"]}, "outcome": "One saddle was found on the path.", "values": [{"quantity": "barrier", "definition": "The energy of the saddle less that of the path's start.", "eV": {"r²SCAN+rVV10": 1.6, "CCSD(T) on a cluster": 1.63, "HSE06-D3(BJ)": 1.61, "rev-vdW-DF2": 1.57, "RPBE": 2.22, "ωB97M-V": 1.65}, "agreement": "The slab's 4 methods with dispersion span 0.08 eV, or 5% of r²SCAN+rVV10's value.", "zero_point_term_to_add_eV": {"r²SCAN+rVV10": -0.03}}, {"quantity": "saddle's energy from the gas", "definition": "The energy of the saddle less that of the reactants apart. It's negative where the saddle lies below the gas's level.", "eV": {"r²SCAN+rVV10": 1.08, "CCSD(T) on a cluster": 1.09, "HSE06-D3(BJ)": 1.02, "rev-vdW-DF2": 1.11, "RPBE": 2.48, "ωB97M-V": 1.1}, "agreement": "The slab's 4 methods with dispersion agree on the sign, and span 0.09 eV, or 8% of r²SCAN+rVV10's value. RPBE, without dispersion, has the same sign as r²SCAN+rVV10."}, {"quantity": "reverse barrier", "definition": "The energy of the saddle less that of the path's end.", "eV": {"r²SCAN+rVV10": 1.8, "CCSD(T) on a cluster": 1.85, "HSE06-D3(BJ)": 1.9, "rev-vdW-DF2": 1.73, "RPBE": 2.17, "ωB97M-V": 1.85}, "agreement": "The slab's 4 methods with dispersion span 0.17 eV, or 9% of r²SCAN+rVV10's value.", "zero_point_term_to_add_eV": {"r²SCAN+rVV10": -0.07}}, {"quantity": "largest rise", "definition": "Each method's own largest rise from one state to a later one, between the reactants and the products, among the states that it calculated. In r²SCAN+rVV10 it's from the path's start to the saddle.", "eV": {"r²SCAN+rVV10": 1.6, "CCSD(T) on a cluster": 1.63, "HSE06-D3(BJ)": 1.61, "rev-vdW-DF2": 1.57, "RPBE": 2.48, "ωB97M-V": 1.65}, "agreement": "The slab's 4 methods with dispersion span 0.08 eV, or 5% of r²SCAN+rVV10's value.", "zero_point_term_to_add_eV": {"r²SCAN+rVV10": -0.03}}, {"quantity": "adsorption energy", "definition": "The energy of the path's start less that of the reactants apart. It's negative where the gas binds, before it reacts. Only places near the reacting sites were searched.", "eV": {"r²SCAN+rVV10": -0.52, "CCSD(T) on a cluster": -0.54, "HSE06-D3(BJ)": -0.58, "rev-vdW-DF2": -0.46, "RPBE": 0.26, "ωB97M-V": -0.55}, "agreement": "The slab's 4 methods with dispersion agree on the sign, and span 0.12 eV, or 23% of r²SCAN+rVV10's value. RPBE, without dispersion, has the opposite sign to r²SCAN+rVV10."}, {"quantity": "reaction energy", "definition": "The energy of the products apart less that of the reactants apart. It's negative where the step releases energy. The surface after was relaxed from this path's end, and may not be in its lowest form.", "eV": {"r²SCAN+rVV10": -0.38, "CCSD(T) on a cluster": -0.42, "HSE06-D3(BJ)": -0.52, "rev-vdW-DF2": -0.32, "RPBE": 0.13, "ωB97M-V": -0.41}, "agreement": "The slab's 4 methods with dispersion agree on the sign, and span 0.20 eV, or 53% of r²SCAN+rVV10's value. RPBE, without dispersion, has the opposite sign to r²SCAN+rVV10."}, {"quantity": "reaction energy before anything leaves", "definition": "The energy of the path's end less that of the reactants apart.", "eV": {"r²SCAN+rVV10": -0.72, "CCSD(T) on a cluster": -0.76, "HSE06-D3(BJ)": -0.88, "rev-vdW-DF2": -0.62, "RPBE": 0.31, "ωB97M-V": -0.74}, "agreement": "The slab's 4 methods with dispersion agree on the sign, and span 0.26 eV, or 36% of r²SCAN+rVV10's value. RPBE, without dispersion, has the opposite sign to r²SCAN+rVV10."}, {"quantity": "desorption energy of what leaves", "definition": "The energy of the products apart less that of the path's end. It includes the surface's relaxation afterwards, and no barrier to it was searched for.", "eV": {"r²SCAN+rVV10": 0.34, "CCSD(T) on a cluster": 0.34, "HSE06-D3(BJ)": 0.35, "rev-vdW-DF2": 0.3, "RPBE": -0.18, "ωB97M-V": 0.34}, "agreement": "The slab's 4 methods with dispersion agree on the sign, and span 0.05 eV, or 15% of r²SCAN+rVV10's value. RPBE, without dispersion, has the opposite sign to r²SCAN+rVV10."}], "notes": ["A separate search over sites and conformers found no product of this equation alone that lies more than 0.05 eV below this path's.", "No rate is given, since the barrier or the vibrations that were calculated don't support one."], "states": {"about": "All of these are r²SCAN+rVV10's, unless a key names another method. An atom's number is its place in the cell, and a bonded neighbour is any atom within about 1.3 times the sum of the covalent radii, which at a saddle can be a mere contact. Energies count from the surface before the step, with any arriving gas far away. An imaginary wavenumber is from DFT's curvature along a direction that the optimiser's model gave, so its size is a lower limit. Stiff vibrations are the harmonic ones above 1300 cm⁻¹, of the atoms around the reacting bonds alone. A slab's gap and edges are those of the whole thin slab at its k-points, surface states and underside included, so they aren't the material's own. Where a molecule has no bound empty level, its LUMO is a state of its box. The dipole is the whole cell's, and is positive where its positive end is on top.", "in_order": [{"state": "the surface before the step", "is": "a minimum", "lengths_Å": {"N134–H137": 1.01}, "stiff_vibrations_per_cm": [1536, 3524, 3625], "bonded_neighbours_Å": {"N134": "H140 1.01, H137 1.01, Si86 1.73", "H137": "N134 1.01"}, "bader_charges_e": {"N134": -1.57, "H137": 0.36}, "gap_eV": {"r²SCAN+rVV10": 3.73, "HSE06-D3(BJ)": 4.21}, "band_edges_from_the_vacuum_eV": {"r²SCAN+rVV10": {"highest_filled": -4.25, "lowest_empty": -0.52}, "HSE06-D3(BJ)": {"highest_filled": -4.84, "lowest_empty": -0.63}}, "dipole_e_Å": 0.76}, {"state": "the arriving gas", "is": "a molecule of SiC₅H₁₅N", "lengths_Å": {"Si160–N174": 1.73}, "bonded_neighbours_Å": {"Si160": "N174 1.73, C165 1.87, C161 1.87, C169 1.88", "N174": "C175 1.45, C173 1.45, Si160 1.73"}, "bader_charges_e": {"Si160": 3.02, "N174": -1.51}, "homo_lumo_gap_eV": {"r²SCAN+rVV10": 4.76, "HSE06-D3(BJ)": 5.12}}, {"state": "the path's start", "is": "a minimum", "energy_eV": -0.52, "lengths_Å": {"H137–N174": 2.24, "Si160–N134": 3.73, "N134–H137": 1.01, "Si160–N174": 1.73}, "stiff_vibrations_per_cm": [1539, 3509, 3620], "bonded_neighbours_Å": {"N134": "H140 1.01, H137 1.01, Si86 1.71", "H137": "N134 1.01", "Si160": "N174 1.73, C169 1.87, C165 1.87, C161 1.88", "N174": "C173 1.45, C175 1.45, Si160 1.73"}, "bader_charges_e": {"N134": -1.62, "H137": 0.4, "Si160": 3.02, "N174": -1.52, "sum over the atoms from the gas": 0.0}, "gap_eV": {"r²SCAN+rVV10": 3.6, "HSE06-D3(BJ)": 4.04}, "dipole_e_Å": 0.79}, {"state": "the saddle", "is": "a saddle", "energy_eV": 1.08, "lengths_Å": {"H137–N174": 1.08, "Si160–N134": 2.34, "N134–H137": 1.67, "Si160–N174": 1.9}, "angles_deg": {"N134–H137–N174": 132, "Si160–N174–H137": 90, "H137–N134–Si160": 63, "N174–Si160–N134": 72}, "imaginary_wavenumber_per_cm": 143, "stiff_vibrations_per_cm": [1541, 2560, 3460], "bonded_neighbours_Å": {"N134": "H140 1.02, Si86 1.71, Si160 2.34", "H137": "N174 1.08", "Si160": "C165 1.86, C169 1.87, C161 1.92, N174 1.90, N134 2.34", "N174": "H137 1.08, C173 1.47, C175 1.47, Si160 1.90"}, "bader_charges_e": {"N134": -1.83, "H137": 0.49, "Si160": 2.95, "N174": -1.36}, "gap_eV": {"r²SCAN+rVV10": 3.53, "HSE06-D3(BJ)": 3.99}, "dipole_e_Å": 0.84}, {"state": "the path's end", "is": "a minimum", "energy_eV": -0.72, "lengths_Å": {"H137–N174": 1.01, "Si160–N134": 1.72, "N134–H137": 5.75, "Si160–N174": 5.15}, "stiff_vibrations_per_cm": [1489, 3295, 3484], "bonded_neighbours_Å": {"N134": "H140 1.03, Si86 1.72, Si160 1.72", "H137": "N174 1.01", "Si160": "N134 1.72, C165 1.87, C161 1.87, C169 1.88", "N174": "H137 1.01, C173 1.45, C175 1.45"}, "bader_charges_e": {"N134": -2.06, "H137": 0.35, "Si160": 3.03, "N174": -1.04}, "gap_eV": {"r²SCAN+rVV10": 3.8, "HSE06-D3(BJ)": 4.3}, "dipole_e_Å": 0.57}, {"state": "the surface after the step", "is": "a minimum", "lengths_Å": {"Si160–N134": 1.72}, "stiff_vibrations_per_cm": [3295], "bonded_neighbours_Å": {"N134": "H140 1.03, Si86 1.72, Si160 1.72", "Si160": "N134 1.72, C165 1.87, C169 1.87, C161 1.87"}, "bader_charges_e": {"N134": -2.06, "Si160": 3.03}, "gap_eV": {"r²SCAN+rVV10": 3.8, "HSE06-D3(BJ)": 4.29}, "band_edges_from_the_vacuum_eV": {"r²SCAN+rVV10": {"highest_filled": -4.43, "lowest_empty": -0.63}, "HSE06-D3(BJ)": {"highest_filled": -5.02, "lowest_empty": -0.73}}, "dipole_e_Å": 0.61}, {"state": "the leaving gas", "is": "a molecule of C₂H₇N", "lengths_Å": {"H137–N174": 1.01}, "stiff_vibrations_per_cm": [1477, 3515], "bonded_neighbours_Å": {"H137": "N174 1.01", "N174": "H137 1.01, C175 1.45, C173 1.45"}, "bader_charges_e": {"H137": 0.34, "N174": -1.03}, "homo_lumo_gap_eV": {"r²SCAN+rVV10": 5.15, "HSE06-D3(BJ)": 5.6}}]}, "structures": {"about": "Positions in Å of the reacting groups and the atoms that hold them, with the vacuum along +z. The slab is periodic in its plane, so two bonded atoms may be printed a cell apart. The minima and saddles are r²SCAN+rVV10's.", "the path's start": "Si86 1.54 9.81 13.02; N134 2.11 8.95 14.39; H137 2.28 9.40 15.28; H140 1.87 7.98 14.48; Si160 1.59 9.07 18.08; C161 1.73 9.06 19.95; H162 2.35 9.88 20.30; H163 0.76 9.15 20.43; H164 2.19 8.13 20.30; C165 0.79 10.68 17.54; H166 0.50 10.62 16.49; H167 1.46 11.54 17.66; H168 -0.11 10.88 18.13; C169 0.51 7.65 17.53; H170 0.85 6.68 17.90; H171 0.45 7.59 16.43; H172 -0.51 7.80 17.90; C173 4.15 9.94 17.51; N174 3.13 8.94 17.30; C175 3.70 7.68 16.85; H176 3.70 10.89 17.83; H177 4.70 10.13 16.58; H178 4.88 9.64 18.27; H179 2.91 6.95 16.64; H180 4.38 7.24 17.60; H181 4.27 7.82 15.93", "the saddle": "Si86 1.54 9.79 13.12; N134 2.05 8.96 14.52; H137 3.47 9.12 15.39; H140 1.89 7.98 14.34; Si160 1.86 9.01 16.85; C161 2.11 8.93 18.75; H162 2.66 9.77 19.17; H163 1.11 8.96 19.22; H164 2.58 8.01 19.10; C165 1.17 10.73 16.65; H166 1.83 11.30 15.99; H167 1.05 11.26 17.59; H168 0.21 10.68 16.13; C169 0.83 7.46 16.62; H170 1.46 6.65 16.23; H171 0.05 7.62 15.87; H172 0.39 7.13 17.55; C173 4.54 9.96 17.08; N174 3.71 8.94 16.43; C175 4.30 7.60 16.52; H176 4.02 10.91 17.10; H177 5.48 10.08 16.54; H178 4.75 9.66 18.11; H179 3.78 6.92 15.84; H180 4.24 7.23 17.54; H181 5.35 7.64 16.19", "the path's end": "Si86 1.52 9.81 13.05; N134 1.98 8.88 14.42; H137 6.65 11.88 15.91; H140 1.85 7.90 14.16; Si160 2.22 9.05 16.11; C161 4.02 9.17 16.59; H162 4.49 10.10 16.26; H163 4.14 9.12 17.68; H164 4.59 8.34 16.15; C165 1.34 10.55 16.82; H166 1.83 11.47 16.49; H167 1.39 10.54 17.91; H168 0.29 10.59 16.52; C169 1.53 7.49 16.90; H170 2.05 6.62 16.50; H171 0.47 7.37 16.69; H172 1.66 7.49 17.98; C173 6.41 13.52 17.07; N174 6.30 12.09 16.84; C175 7.04 11.31 17.81; H176 5.91 14.07 16.27; H177 7.45 13.89 17.15; H178 5.91 13.77 18.01; H179 6.97 10.25 17.56; H180 6.59 11.45 18.80; H181 8.10 11.59 17.89"}, "run_times": ["search for the step's paths with the learned potential PET-MAD and D3(BJ) (181 atoms): 8,106 s on 16 vCPUs (Intel Xeon).", "first guesses at the step's saddles with the learned potential PET-MAD and D3(BJ) (181 atoms): 715 s on 16 vCPUs (AMD EPYC).", "searches for saddles and their ends with a learned potential, and not DFT, 3 runs (181 atoms): 47 to 505 s each on one shared H100.", "turning groups about their bonds, with no energies: 4 s on 4 vCPUs (AMD EPYC).", "relaxations with a learned potential, and not DFT, 2 runs (171 to 181 atoms): 45 to 60 s each on one shared H100.", "checks of the proposed structures with the learned potential PET-MAD and D3(BJ), 2 runs (181 atoms): 164 to 355 s each on 8 vCPUs (AMD EPYC).", "r²SCAN+rVV10 relaxation in our DFT code, with the learned potential PET-MAD choosing the steps, 10 runs (159 to 181 atoms): 34 to 110 s each on 16 vCPUs (AMD EPYC).", "r²SCAN+rVV10 single point in our DFT code, with a search for lower electronic states, 13 runs (159 to 181 atoms): 48 to 91 s each on 16 vCPUs (AMD EPYC).", "r²SCAN+rVV10 relaxation of a molecule in our DFT code, with the learned potential PET-MAD choosing the steps, 3 runs (10 to 22 atoms): 22 to 36 s each on 8 vCPUs (AMD EPYC, Intel Xeon).", "r²SCAN+rVV10 single point of a molecule in our DFT code, with a search for lower electronic states, 3 runs (10 to 22 atoms): 28 to 35 s each on 8 vCPUs (AMD EPYC, Intel Xeon).", "r²SCAN+rVV10 search for saddles and their ends in our DFT code, with the learned potential PET-MAD choosing the steps (181 atoms): 1,070 s on 16 vCPUs (AMD EPYC).", "search for the lowest product with the learned potential PET-MAD and D3(BJ) (181 atoms): 1,013 s on 16 vCPUs (AMD EPYC).", "rev-vdW-DF2 single point of a molecule in our DFT code, with a search for lower electronic states, 2 runs (10 to 22 atoms): 20 to 25 s each on 8 vCPUs (AMD EPYC).", "RPBE single point of a molecule in our DFT code, with a search for lower electronic states, 2 runs (10 to 22 atoms): 11 to 12 s each on 8 vCPUs (AMD EPYC).", "HSE06-D3(BJ) single point of a molecule in our DFT code, with a search for lower electronic states (22 atoms): 12 s on one H200.", "ωB97M-V single point of a molecule in our DFT code, with a search for lower electronic states (22 atoms): 13 s on one H200.", "HSE06-D3(BJ) single point of a molecule in our DFT code, with a search for lower electronic states (10 atoms): 20 s on 8 vCPUs (AMD EPYC).", "ωB97M-V single point of a molecule in our DFT code, with a search for lower electronic states (10 atoms): 58 s on 8 vCPUs (AMD EPYC).", "rev-vdW-DF2 single point in our DFT code, with a search for lower electronic states (159 atoms): 31 s on 16 vCPUs (AMD EPYC).", "RPBE single point in our DFT code, with a search for lower electronic states (159 atoms): 21 s on 16 vCPUs (AMD EPYC).", "HSE06-D3(BJ) single point in our DFT code, with a search for lower electronic states (159 atoms): 18 s on one H200.", "ωB97M-V single point in our DFT code, with a search for lower electronic states (159 atoms): 23 s on one H200.", "rev-vdW-DF2 single points on 4 structures in our DFT code, with a search for lower electronic states (181 atoms): 214 s on 16 vCPUs (AMD EPYC).", "RPBE single points on 4 structures in our DFT code, with a search for lower electronic states (181 atoms): 129 s on 16 vCPUs (AMD EPYC).", "HSE06-D3(BJ) single points on 4 structures in our DFT code, with a search for lower electronic states (181 atoms): 52 s on one H200.", "ωB97M-V single points on 4 structures in our DFT code, with a search for lower electronic states (181 atoms): 89 s on one H200.", "r²SCAN+rVV10 force constants by finite differences in our DFT code, 5 runs (159 to 181 atoms): 237 to 708 s each on 16 vCPUs (AMD EPYC).", "r²SCAN+rVV10 force constants by finite differences in our DFT code, 2 runs (10 to 22 atoms): 92 to 260 s each on 8 vCPUs (AMD EPYC, Intel Xeon).", "single points of a molecule or a capped cluster in HSE06-D3(BJ), ωB97M-V, r²SCAN+rVV10, in a triple-zeta basis, in our DFT code, 7 runs (7 to 29 atoms): 5 to 25 s each on 8 vCPUs (AMD EPYC, Intel Xeon).", "CCSD(T) of a molecule or a capped cluster in a triple-zeta basis, with MP2 in a quadruple-zeta one, in our DFT code, 2 runs (7 to 10 atoms): 8 to 12 s each on 8 vCPUs (AMD EPYC, Intel Xeon).", "CCSD(T) of a molecule or a capped cluster in a triple-zeta basis, with MP2 in a quadruple-zeta one, in our DFT code, 5 runs (19 to 29 atoms): 45 to 324 s each on 16 vCPUs (AMD EPYC)."]}